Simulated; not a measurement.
{"formula": "AgCoO2", "space_group": "P6_3/mmc", "property": "point defect", "of": {"defect": "interstitial O"}, "method": {"name": "DD-RSH-CAM supercell at one k-point, with the atoms held where r²SCAN left them after a search in PBEsol, and corrected for its size", "program": "VASP 6.6.1, with our DFT code for the band gap and the permittivities, and pydefect 0.10.1 for the correction"}, "notes": ["Charges from 0 to −2 were calculated, in a supercell of 144 atoms whose images lie 8.6 Å apart. There, at one mean-value k-point, away from Γ, VASP relaxed twelve defect structures with PBEsol, and then, with r²SCAN, the best at each charge that the defect held. A relaxation stops, often at its first step in the second functional, once it is predicted to gain under 4 meV more in the first or 8 meV in the second, and that gain is counted. One that runs out of steps may have up to 50 meV left. The size correction (after Kumagai and Oba) uses a static permittivity of 11.2 to 13.1 by axis.", "VASP then ran DD-RSH-CAM on three of the defect's structures and on the perfect cell, with the atoms held. Those are the states that were stable in r²SCAN or might become so, and the hybrid hasn't tested any other charge. The valence-band top is the perfect cell's highest level, moved by r²SCAN's step from its k-point to the true top, and the gap of 3.4 eV is DD-RSH-CAM's by our DFT code. DD-RSH-CAM's share of exact exchange falls from 100% at short range to 10% at long range, which is the inverse of the crystal's electronic permittivity, and is half way between at 0.3 Å. Where a band edge is made of d levels whose shell isn't full, DD-RSH-CAM's gap can be far too wide: by 1 to 3 eV in the monoxides from MnO to NiO (Liu et al., 2020, J. Phys.: Condens. Matter 32, 015502). In our tests it is 0.7 eV too wide in TiO₂, whose shell is empty, and in LiCoO₂, whose cobalt has no moment, it is 6.5 eV where HSE06 gives 4.2.", "Only its likeliest places were calculated, so a lower one may have been missed. Only the nearest neighbours are listed, so longer bonds may be left out. The host's Co may turn high-spin beside a defect, which wasn't sought, so lower states may have been missed.", "The remaining notes are on the crystal's structure and ground state.", "r²SCAN puts Cu's and Ag's filled d levels too high, so such a compound's gap is typically 0.8 to 1.5 eV too narrow, and can close."], "caution": "Some of these results are doubtful; see the notes after them.", "values": {"host_band_gap_eV": 3.4, "stable_charges": [0], "further_charges_may_be_stable": true, "transition_levels": []}, "structure": {"cell": {"a": 2.859, "c": 24.565}, "sites": [["Ag", "2a", 0, 0, 0], ["Ag", "2c", "1/3", "2/3", 0.25], ["Co", "4f", "1/3", "2/3", 0.625], ["O", "4e", 0, 0, 0.0861], ["O", "4f", "1/3", "2/3", 0.1639]], "relaxed_in": "r²SCAN", "starting_structure": "a calculated one from the Materials Project"}, "ground_state": {"method": "r²SCAN", "program": "our DFT code", "energy_above_hull_meV_per_atom": 0, "magnetic_order": "none"}, "notes_on_the_results": {"notes": ["The defect is neutral at every Fermi level, with no level found in the gap. No positive state was found to be stable in the gap. No negative state was found to be stable in the gap.", "Counting from the valence-band top, the study from r²SCAN's energies, in HSE06's gap of 2.8 eV, has (0/−2) at 2.46 eV. That puts (0/−2) 0.29 eV below HSE06's conduction-band bottom.", "At a charge of 0, it has 1 O at 1.44 Å.", "At a charge of 0, DD-RSH-CAM leaves a force of 2.1 eV/Å, net of any in the perfect cell, on an atom, so that state might gain up to some tenths of an eV by relaxing.", "No run was made at a positive charge, since the search stops where PBEsol shows no level of the defect's own for more holes, so such a state isn't ruled out. Not every starting structure settled in the search for a distortion that traps a hole at a charge of −2, so a lower state at a charge of −1 may have been missed."], "on_the_method": {"known_error": "This sort of defect wasn't checked systematically, but donors' levels deeper than 0.1 eV were 0.4 eV from measured ones on average, and anion vacancies' 0.2 eV."}}, "run_times": {"this_property": ["Our DFT code, r²SCAN DFPT permittivity and Born charges with their ground state (16 atoms, 242 k-points, further k-points of its own for the field's response): 62 s on 16 vCPUs (Intel Xeon).", "Our DFT code, RPA@r²SCAN dielectric matrix at one q-point with its ground state (16 atoms, 9 k-points, 726 empty bands, 150 eV screening cutoff): 22 s on 16 vCPUs (Intel Xeon).", "Our DFT code, DD-RSH-CAM single point (16 atoms, 200 k-points): 99 s on 16 vCPUs (Intel Xeon).", "Our DFT code, DD-RSH-CAM's screened stand-in single point with band energies (16 atoms, 200 k-points, bands at 4 k-points): 4.2 min on 16 vCPUs (Intel Xeon).", "Our DFT code, r²SCAN single point (16 atoms, 64 k-points): 5 s on 4 vCPUs (AMD EPYC).", "Our DFT code, HSE06 single point with band energies (16 atoms, 200 k-points, bands at 4 k-points): 2.2 min on 16 vCPUs (Intel Xeon).", "Our DFT code, r²SCAN single point with band energies (16 atoms, 200 k-points, bands at 4 k-points): 9 s on 4 vCPUs (AMD EPYC).", "Our DFT code, r²SCAN DFPT Γ-point phonons, permittivity and Born charges with their ground state (16 atoms, 242 k-points, further k-points of its own for the field's response): 3.3 min on 16 vCPUs (Intel Xeon).", "pydefect, finite-size charge corrections, 8 runs: 2 to 4 s each on 4 vCPUs, summing to 21 s.", "Its runs, timed or not, include those on the perfect crystal, and the semilocal search for the defect's structures."]}}